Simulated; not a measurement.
{"formula": "C13H14Br2", "space_group": "P-1", "property": "orbital make-up of the electronic states", "method": {"name": "r²SCAN+rVV10, with Löwdin's projections of the states", "program": "our DFT code", "known_error": "In our tests on 61 crystals, our DFT code and VASP agreed within 0.05 eV on a centre and 1 point on a share nine times in ten, but another choice of orbitals often changes a share by 10 to 60% of itself, and typically moves a centre by 0.1 eV, or by 0.3 for an early metal's d and 0.7 for a metal's p."}, "notes": ["Our DFT code projects the states on free atoms' orbitals, made orthogonal by Löwdin's method, and our own script averages over energy, so counts and shares are approximate.", "A shell's centre is the mean energy of the middle 80% of its filled states, over all its element's atoms, and its marks are the means around their 10% and 90% points. Its count includes its share of the bonds, so a formally empty shell has one too.", "Energies are from the valence-band top, and states are counted down to −12 eV, or −17 for C 2p and Br 4p. A shell may have gaps between its marks, so its centre is a mean and needn't be a level. Weight in a distant band can pull a mark far out, and the centre too.", "The shares of the highest filled and the lowest empty state are means over any states that are degenerate with them. Those within 0.3 eV can differ, since a flatter band nearby can outweigh that state.", "The rest of the states lies in shells that aren't named, such as most elements' outer s, or in no orbital, as between the atoms.", "These states are calculated without spin–orbit coupling, which would split Br 4p.", "The remaining notes are on the crystal's structure and ground state.", "In a crystal of molecules, the gap in r²SCAN+rVV10 was typically 35 to 45% narrower than by G₀W₀ in our tests."], "values": {"filled_shells": {"C 2p": {"electrons_per_atom": 3.1, "centre_eV": null, "lower_mark_eV": null, "upper_mark_eV": -0.4}, "H 1s": {"electrons_per_atom": 0.8, "centre_eV": -5.6, "lower_mark_eV": -9.4, "upper_mark_eV": -1.9}, "Br 4p": {"electrons_per_atom": 5.1, "centre_eV": -1.81, "lower_mark_eV": -5.5, "upper_mark_eV": -0.5}}, "shares_within_0.3_eV_of_the_valence_band_top_percent": {"C 2p": 77, "Br 4p": 18, "H 1s": 4, "the rest": 1}, "shares_within_0.3_eV_of_the_conduction_band_bottom_percent": {"Br 4p": 41, "C 2p": 21, "H 1s": 2, "the rest": 37}, "shares_of_the_highest_filled_state_percent": {"C 2p": 66, "Br 4p": 30, "H 1s": 3, "the rest": 1}, "shares_of_the_lowest_empty_state_percent": {"Br 4p": 40, "C 2p": 19, "H 1s": 3, "the rest": 38}}, "structure": {"cell": {"a": 7.323, "b": 9.306, "c": 9.867, "alpha": 111.29, "beta": 96.14, "gamma": 100.04}, "sites": [["C", "2i", 0.0313, 0.2507, 0.0564], ["C", "2i", 0.0633, 0.6518, 0.8309], ["C", "2i", 0.1345, 0.4153, 0.1681], ["C", "2i", 0.1862, 0.6819, 0.7306], ["C", "2i", 0.1863, 0.6594, 0.5723], ["C", "2i", 0.2446, 0.6042, 0.8288], ["C", "2i", 0.259, 0.985, 0.7341], ["C", "2i", 0.2689, 0.8165, 0.6971], ["C", "2i", 0.3095, 0.4583, 0.8142], ["C", "2i", 0.3725, 0.0311, 0.2919], ["C", "2i", 0.3832, 0.0104, 0.1347], ["C", "2i", 0.4104, 0.6171, 0.9361], ["C", "2i", 0.4437, 0.9385, 0.7489], ["H", "2i", -0.0092, 0.2355, 0.9421], ["H", "2i", 0.0692, 0.1495, 0.0722], ["H", "2i", 0.0551, 0.6473, 0.5022], ["H", "2i", 0.1598, 0.5087, 0.1267], ["H", "2i", 0.2449, 0.4233, 0.2547], ["H", "2i", 0.2251, 0.372, 0.8461], ["H", "2i", 0.2129, 0.0476, 0.836], ["H", "2i", 0.2241, 0.0211, 0.6434], ["H", "2i", 0.2829, 0.5923, 0.5166], ["H", "2i", 0.3413, 0.0988, 0.0987], ["H", "2i", 0.3483, 0.8904, 0.0519], ["H", "2i", 0.3939, 0.6357, 0.0486], ["H", "2i", 0.3826, 0.4084, 0.7244], ["H", "2i", 0.4503, 0.3303, 0.0744], ["Br", "2i", 0.2786, 0.2092, 0.4114], ["Br", "2i", 0.2917, 0.8465, 0.3357]], "relaxed_in": "r²SCAN+rVV10", "starting_structure": "a measured one from the Crystallography Open Database"}, "ground_state": {"method": "r²SCAN+rVV10", "program": "our DFT code", "energy_above_hull_meV_per_atom": 352, "magnetic_order": "none"}, "notes_on_the_results": {"notes": ["Part of C 2p lies far down, among the s bands, which pull its lower mark down to −11.8 eV, and can pull its centre too, which comes out at −4.34 eV, so neither is given as a value.", "The remaining notes are on the crystal's structure and ground state.", "Its volume ends 6% smaller than in the measured structure from which it began. The calculation leaves out thermal and zero-point expansion."]}, "run_times": {"this_property": ["Our DFT code, r²SCAN+rVV10 single point with density of states (58 atoms, 36 k-points, 336-point k-mesh for the density of states): 2.9 min on 16 vCPUs (Intel Xeon)."]}}